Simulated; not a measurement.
{"formula": "Mn8Co", "space_group": "I4/mmm", "property": "orbital make-up of the electronic states", "method": {"name": "r²SCAN, with Löwdin's projections of the states", "program": "our DFT code", "known_error": "In our tests on 61 crystals, our DFT code and VASP agreed within 0.05 eV on a centre and 1 point on a share nine times in ten, but another choice of orbitals often changes a share by 10 to 60% of itself, and typically moves a centre by 0.1 eV, or by 0.3 for an early metal's d and 0.7 for a metal's p."}, "notes": ["Our DFT code projects the states on free atoms' orbitals, made orthogonal by Löwdin's method, and our own script averages over energy, so counts and shares are approximate.", "A shell's centre is the mean energy of the middle 80% of its filled states, over all its element's atoms, and its marks are the means around their 10% and 90% points. Its count includes its share of the bonds, so a formally empty shell has one too.", "Energies are from the Fermi level, and states are counted down to −12 eV. A shell may have gaps between its marks, so its centre is a mean and needn't be a level. Weight in a distant band can pull a mark far out, and the centre too.", "Densities of states are of both spins, and are converged to about 5%, except beside narrow peaks and in dips. Those at the Fermi level are averaged over about 0.1 eV, so beside a steep edge they take in its tail.", "The rest of the states lies in shells that aren't named, such as most elements' outer s, or in no orbital, as between the atoms. Most metals' empty p shells aren't projected on, so their neighbours' counts and shares take in part of that weight.", "The remaining notes are on the crystal's structure and ground state.", "r²SCAN puts the magnetic metals Cr, Fe and Co too low in energy beside many of their compounds, so one that has been made can seem unstable, most of all where that element is among its competing phases.", "r²SCAN can give a metal moments that are too large, or that the real one lacks, and can choose the wrong order.", "r²SCAN's large moments on Mn made several metals' volumes over 5% too large in our tests."], "caution": "The crystal's structure or ground state is in some doubt; see the notes after the results.", "structure": {"cell": {"a": 9.041, "c": 3.096}, "sites": [["Mn", "8h", 0.3395, 0.3395, 0], ["Mn", "8i", 0.3294, 0, 0], ["Co", "2a", 0, 0, 0]], "relaxed_in": "r²SCAN", "starting_structure": "a calculated one from the Alexandria database"}, "values": {"filled_shells": {"Mn 3d": {"electrons_per_atom": 5.6, "centre_eV": -3.42, "lower_mark_eV": -4.7, "upper_mark_eV": -1.3}, "Co 3d": {"electrons_per_atom": 7.9, "centre_eV": -2.21, "lower_mark_eV": -4.2, "upper_mark_eV": -1.2}}, "states_at_the_fermi_level_per_eV_per_atom": 0.73, "mean_states_per_eV_per_atom_in_ranges_from_the_fermi_level": {"−1.5 to 0 eV": 0.71, "−0.3 to 0 eV": 0.7, "0 to 0.3 eV": 0.73, "0 to 1.5 eV": 1.18}, "shares_at_the_fermi_level_percent": {"Mn 3d": 67, "Co 3d": 4, "the rest": 29}, "states_at_the_fermi_level_per_eV_per_atom_of_its_element": {"Mn 3d": 0.55, "Co 3d": 0.24}}, "ground_state": {"method": "r²SCAN", "program": "our DFT code", "energy_above_hull_meV_per_atom": 34, "magnetic_order": "antiferromagnetic"}, "notes_on_the_results": {"notes": ["Within 1.5 eV of the Fermi level the density of states, per eV and atom and averaged over about 0.1 eV, is highest (2.05) at the upper end of that range. Within 1.5 eV of the Fermi level it is lowest (0.48) at −0.95 eV.", "The remaining notes are on the crystal's structure and ground state.", "The crystal's relaxation moved far from the starting structure."]}, "run_times": {"this_property": ["Our DFT code, r²SCAN single point with density of states (18 atoms, 176 k-points, 1,344-point k-mesh for the density of states, spin-polarised): 72 s on 16 vCPUs (AMD EPYC)."]}}